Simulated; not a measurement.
{"formula": "AgZn(SeO4)2", "space_group": "C2/m", "property": "refractive index and optical absorption", "method": {"name": "r²SCAN by independent particles, moved to HSE06's gap, without excitons, local fields, phonons or spin–orbit coupling", "program": "dft", "known_error": "We have no test on magnets, and in our tests on 54 other crystals with direct gaps over 1.2 eV, it missed the refractive index measured below the gap by 3% on average."}, "notes": ["The onsets share the error of HSE06's gap. We have no test on such magnets, and in our tests on 44 magnetic insulators of 3d metals HSE06 missed the measured gap by 0.7 eV on average.", "The remaining notes are on the crystal's structure and ground state.", "r²SCAN can choose the wrong magnetic order, or give one to a crystal that really has none."], "caution": "Some of these results are doubtful; see the notes after them.", "structure": {"cell": {"a": 8.257, "b": 5.569, "c": 6.933, "beta": 92.29}, "sites": [["Ag", "2a", 0, 0, 0], ["Zn", "2c", 0, 0, 0.5], ["Se", "4i", 0.3505, 0, 0.2685], ["O", "4i", 0.2379, 0, 0.4558], ["O", "4i", 0.2524, 0, 0.0556], ["O", "8j", 0.0315, 0.2582, 0.7251]], "relaxed_in": "r²SCAN", "starting_structure": "a calculated one, made by putting other elements into a structure from the Materials Project or the Crystallography Open Database and relaxing it with the learned potential PET-OMat"}, "values": {"refractive_index_at_long_wavelengths": 2.03, "electronic_permittivity": 4.12, "refractive_index_at_589_nm": 2.45, "refractive_index_at_589_nm_by_polarisation": {"at 19° from c": 2.22, "at 14° from b": 2.43, "at 24° from a": 2.69}, "birefringence_at_long_wavelengths": 0.2, "birefringence_at_589_nm": 0.475, "abbe_number": null, "onset_of_direct_absorption_at_1_per_μm_eV": 1.98, "onset_above_band_gap_eV": 0.16, "onset_of_direct_absorption_at_10_per_μm_eV": 2.24, "direct_absorption_at_589_nm_per_μm": 5.8, "efficiency_of_an_ideal_solar_cell_0.5_μm_thick_by_direct_absorption_percent": 21.0}, "ground_state": {"method": "r²SCAN", "program": "dft", "energy_above_hull_meV_per_atom": 17, "magnetic_order": "antiferromagnetic"}, "notes_on_the_results": {"notes": ["Every transition is moved up by 1.34 eV, which makes the least direct gap 1.96 eV, as in HSE06. The band gap in HSE06 is 1.82 eV, and without phonons nothing is absorbed between the two.", "The transition across r²SCAN's least direct gap is weak: its Kane energy 2|p|²/m is 0.02 eV, as a mean over polarisations. No transition at that point up to 3.0 eV higher has a mean Kane energy of 1 eV.", "Some polarisation reaches 1 per μm at 1.96 eV, and at 2.09 eV all of them do, a spread of 0.13 eV. The first polarisation lies at 22° from b and the last at 27° from c, 85° apart.", "Up to 9 eV, the mean ε₂, smoothed, has 5 peaks, of which the lowest in energy and the most prominent are 2.6 at 2.3 eV, 2.7 at 3.5 eV, 2.2 at 7.0 eV and 2.2 at 8.0 eV.", "Light of 589 nm lies above the direct gap, so the index there is the real part of a complex one, which we haven't tested and which can change fast with the wavelength. The mean index doesn't rise from 656 nm to 486, where it is 2.29 and 1.93, so it has no Abbe number.", "Sunlight (AM1.5G) offers 19.1 mA/cm² above the band gap of 1.82 eV, of which a film 500 nm thick on a mirror, with no reflection at its front, absorbs 15.0 by direct transitions. With only the radiative loss of a perfect absorber with that gap, a film's efficiency would be 21.0%. That is as uncertain as the absorption near the edge.", "The shift exceeds the gap that it corrects, so the strength of the absorption near the edge is uncertain. Where that absorption is strong, the index is uncertain too, even at long wavelengths. In a magnet one shift for all transitions is crude, and those within an ion's own shell, which colour many such crystals, are missing. Local fields, which are strong in a molecule or a molecular ion, would lower the index most along its bonds, and can halve the birefringence.", "The remaining notes are on the crystal's structure and ground state.", "Without a U, the gap in r²SCAN of a compound with moments on an open d shell can be several times too narrow."]}, "run_times": {"this_property": ["HSE06 single point with band energies (24 atoms, 30 k-points, bands at 8 k-points, spin-polarised): 98 s on 16 vCPUs (AMD EPYC).", "r²SCAN single point with independent-particle optics, 2 runs (24 atoms, 144 k-points, spin-polarised): 54 s (1 k-point for the optics, 31 empty bands) and 48 min (70 empty bands) on 16 vCPUs.", "Together these used 13 vCPU-hours."]}}